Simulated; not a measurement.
{"formula": "NaPu4O12", "space_group": "P-1", "property": "Bader charges", "method": {"name": "r²SCAN+U (U = 1 eV on Pu), with Bader's analysis of the density", "program": "our DFT code", "known_error": "In our tests on over 100 crystals, our DFT code's and VASP's mean charges of an element differed by 0.01 e in the median, and by about 0.3 e at most, in perchlorates, where our DFT code's match a calculation with all the electrons."}, "notes": ["Sites are numbered by element in the order of the structure's list, and are given only where an element's atoms differ by 0.05 e or more.", "A Bader charge is not an oxidation state: in a salt it's usually smaller, and in an alloy it also counts how the atoms share the space.", "Our own script averages the atoms' charges, and gives any maximum of the density on a bond between two like atoms of a non-metal or metalloid to those atoms.", "The values leave out spin–orbit coupling.", "The remaining notes are on the crystal's structure and ground state.", "With spin–orbit coupling a gap in r²SCAN+U is usually too narrow, so it needn't be nearer the real one than the gap without.", "r²SCAN+U can choose the wrong magnetic order, or give one to a crystal that really has none.", "With a U, an order of the f orbitals can distort a crystal far more than it really does."], "caution": "The crystal's structure or ground state is in some doubt; see the notes after the results.", "structure": {"cell": {"a": 6.801, "b": 7.15, "c": 7.22, "alpha": 110.08, "beta": 108, "gamma": 108.05}, "sites": [["Na", "1a", 0, 0, 0], ["Pu", "1b", 0, 0, 0.5], ["Pu", "1c", 0, 0.5, 0], ["Pu", "1d", 0.5, 0, 0], ["Pu", "1h", 0.5, 0.5, 0.5], ["O", "2i", 0.0788, 0.829, 0.3058], ["O", "2i", 0.1641, 0.4109, 0.186], ["O", "2i", 0.2112, 0.9684, 0.7927], ["O", "2i", 0.2703, 0.6685, 0.0053], ["O", "2i", 0.3043, 0.3321, 0.5737], ["O", "2i", 0.4574, 0.1702, 0.2432]], "relaxed_in": "r²SCAN+U (U = 1 eV on Pu)", "starting_structure": "a calculated one from the Alexandria database"}, "values": {"mean_charges_e": {"Na": 0.89, "Pu": 2.69, "O": -0.97}, "charges_of_unlike_sites_e": {"Pu1": 2.63, "Pu2": 2.81, "Pu3": 2.71, "Pu4": 2.62, "O1": -0.96, "O2": -0.96, "O3": -1.06, "O4": -0.88, "O5": -0.96, "O6": -1.02}, "mean_basin_volumes_Å3": {"Na": 8.4, "Pu": 15.3, "O": 16.5}}, "ground_state": {"method": "r²SCAN+U", "program": "our DFT code", "energy_above_hull_meV_per_atom": 149, "magnetic_order": "ferrimagnetic"}, "notes_on_the_results": {"notes": ["The basins leave out 4% of the cell, where the density is under 0.001 electrons per bohr³.", "The remaining notes are on the crystal's structure and ground state.", "The crystal's relaxation began in space group Immm with 17 atoms in the primitive cell, and didn't keep that symmetry.", "The ground state's moments on plutonium are the spins alone, without the orbital moments that spin–orbit coupling brings. The real moments on plutonium, and their order, may be quite different, or they may vanish."]}, "run_times": {"this_property": ["Our DFT code, r²SCAN+U single point with Bader charges (17 atoms, 180 k-points, spin-polarised): 3.5 min on 16 vCPUs (Intel Xeon)."]}}